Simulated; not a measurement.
{"series": "CH3C(CH)NH* → CH3C(CH)N* + H*, on the clean faces of conductors", "what_changes": "the face", "about": "These values are gathered from the members' own records, and the series may have further members that aren't given here. A pair of members is compared in the methods that have both. The methods disagree on it if two put it in opposite orders, each by more than any stated margin, and it's otherwise too close to tell if one is within that margin. Signs are counted likewise. A percentage is null where the mean size is within the margin. Agreement between methods doesn't show that they're right.", "quantities": [{"quantity": "the reaction's energy, in eV", "methods_and_checks": ["Plane-wave PAW DFT. rev-vdW-DF2 made the structures and vibrations, from starts that learned potentials proposed, and r²SCAN+rVV10, optB88-vdW and RPBE are single points on those structures. optB88-vdW is close kin to rev-vdW-DF2, so their agreement shows little, and RPBE has no dispersion, so it binds large fragments too weakly. A star marks what is adsorbed. Each fragment is alone in its cell on a clean face, where a film that grows is crowded and rough. Energies are electronic, with no zero-point energy unless they say so. Against 9 binding energies of H, O and small molecules on Ru, Rh and Ir, derived from measurements, the mean absolute error was 0.33 eV (29% of the mean size) in rev-vdW-DF2, 0.49 (43%) in r²SCAN+rVV10, 0.33 (29%) in optB88-vdW and 0.29 (25%) in RPBE. In rev-vdW-DF2, all of them were too strong. RPBE's error is mostly that of NH₃ and two alkanes, which it binds too weakly or not at all. In rev-vdW-DF2, 7 differences between them of over 0.2 eV (0.61 on average) were 25% off, and 100% had the right sign. So rev-vdW-DF2 missed our pass mark (0.2 eV and 25%, with differences under 50% off and 85% right in sign). Trends between faces are barely tested. No measured case had a halogen, a precursor or a large ligand, or was on Mo or a compound."], "members": [{"member": "CoSi₂(111)", "rev-vdW-DF2": 0.3, "r²SCAN+rVV10": 0.25, "optB88-vdW": 0.31, "RPBE": 0.45}, {"member": "NiAl(110)", "rev-vdW-DF2": 0.15, "r²SCAN+rVV10": 0.0, "optB88-vdW": 0.24, "RPBE": 0.46}], "agreement": {"margin": 0.05, "all methods but RPBE": {"on_each_member's_sign": {"agree": 1, "disagree": 0, "too_close_to_tell": 1}, "on_each_pair's_order": {"agree": 1, "disagree": 0}}, "all methods": {"on_each_member's_sign": {"agree": 1, "disagree": 0, "too_close_to_tell": 1}, "on_each_pair's_order": {"agree": 0, "disagree": 0, "too_close_to_tell": 1}}, "r²SCAN+rVV10 against rev-vdW-DF2": {"on_each_member's_sign": {"agree": 1, "disagree": 0, "too_close_to_tell": 1}, "on_each_pair's_order": {"agree": 1, "disagree": 0}, "mean_difference": -0.1, "mean_absolute_difference_as_percent_of_the_mean_size": 44.4, "mean_absolute_difference_in_changes_between_members_as_percent_of_their_mean_size": 66.7}, "optB88-vdW against rev-vdW-DF2": {"on_each_member's_sign": {"agree": 2, "disagree": 0}, "on_each_pair's_order": {"agree": 1, "disagree": 0}, "mean_difference": 0.05, "mean_absolute_difference_as_percent_of_the_mean_size": 22.2, "mean_absolute_difference_in_changes_between_members_as_percent_of_their_mean_size": 53.3}, "RPBE against rev-vdW-DF2": {"on_each_member's_sign": {"agree": 2, "disagree": 0}, "on_each_pair's_order": {"agree": 0, "disagree": 0, "too_close_to_tell": 1}, "mean_difference": 0.23, "mean_absolute_difference_as_percent_of_the_mean_size": 102.2, "mean_absolute_difference_in_changes_between_members_as_percent_of_their_mean_size": 106.7}}}, {"quantity": "the barrier, as the rise from the reactants to the highest of them, the top and the products, in eV", "methods_and_checks": ["Plane-wave PAW DFT. rev-vdW-DF2 made the structures and vibrations, from starts that learned potentials proposed, and r²SCAN+rVV10, optB88-vdW and RPBE are single points on those structures. optB88-vdW is close kin to rev-vdW-DF2, so their agreement shows little, and RPBE has no dispersion, so it binds large fragments too weakly. A star marks what is adsorbed. Each fragment is alone in its cell on a clean face, where a film that grows is crowded and rough. Energies are electronic, with no zero-point energy unless they say so. Against 15 barriers of small molecules on Ru, Rh, Ir and NiAl, derived from measurements (three are those of functionals that match molecular beams, one of them RPBE), the mean absolute error was 0.41 eV (46% of the mean size) in rev-vdW-DF2, 0.50 (55%) in r²SCAN+rVV10, 0.35 (39%) in optB88-vdW and 0.16 (18%) in RPBE. On average rev-vdW-DF2 put the 7 from the gas 0.56 eV (77%) too low, the 5 splittings on the surface 0.29 eV (31%) too low and the 3 recombinations 0.28 eV (22%) too high. In rev-vdW-DF2, 29 differences between them of over 0.2 eV (0.87 on average) were 58% off, and 86% had the right sign. So rev-vdW-DF2 missed our pass mark (0.2 eV and 25%, with differences under 50% off and 85% right in sign). RPBE met it. Trends between faces are barely tested. No measured case had a halogen, a precursor or a large ligand, or was on Mo or a silicide."], "members": [{"member": "CoSi₂(111)", "rev-vdW-DF2": 1.17, "r²SCAN+rVV10": 1.18, "optB88-vdW": 1.2, "RPBE": 1.33}, {"member": "NiAl(110)", "rev-vdW-DF2": 1.31, "r²SCAN+rVV10": 1.28, "optB88-vdW": 1.39, "RPBE": 1.64}], "agreement": {"margin": 0.05, "all methods but RPBE": {"on_each_member's_sign": {"agree": 2, "disagree": 0}, "on_each_pair's_order": {"agree": 1, "disagree": 0}}, "all methods": {"on_each_member's_sign": {"agree": 2, "disagree": 0}, "on_each_pair's_order": {"agree": 1, "disagree": 0}}, "r²SCAN+rVV10 against rev-vdW-DF2": {"on_each_member's_sign": {"agree": 2, "disagree": 0}, "on_each_pair's_order": {"agree": 1, "disagree": 0}, "mean_difference": -0.01, "mean_absolute_difference_as_percent_of_the_mean_size": 1.6, "mean_absolute_difference_in_changes_between_members_as_percent_of_their_mean_size": 28.6}, "optB88-vdW against rev-vdW-DF2": {"on_each_member's_sign": {"agree": 2, "disagree": 0}, "on_each_pair's_order": {"agree": 1, "disagree": 0}, "mean_difference": 0.055, "mean_absolute_difference_as_percent_of_the_mean_size": 4.4, "mean_absolute_difference_in_changes_between_members_as_percent_of_their_mean_size": 35.7}, "RPBE against rev-vdW-DF2": {"on_each_member's_sign": {"agree": 2, "disagree": 0}, "on_each_pair's_order": {"agree": 1, "disagree": 0}, "mean_difference": 0.245, "mean_absolute_difference_as_percent_of_the_mean_size": 19.8, "mean_absolute_difference_in_changes_between_members_as_percent_of_their_mean_size": 121.4}}}]}